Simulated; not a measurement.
{"formula": "VNi3", "space_group": "I4/mmm", "property": "relaxed structure and ground state", "method": {"name": "MS2", "program": "VASP 6.6.1", "in_general": "The crystal is relaxed with density functional theory in VASP, a plane-wave PAW code, using MS2, a meta-GGA functional, with spin. DFT starts from a learned potential's guess (PET-MAD or PET-OMat) where that lies near the starting structure, and from the starting structure too where the guess goes far. A few collinear magnetic orders are tried wherever a moment survives, and the relaxation keeps the starting symmetry unless such an order lowers it. All this is at 0 K, for perfectly ordered crystals, without zero-point energy, spin–orbit coupling, a Hubbard U or long-range dispersion forces. VASP gives the energies, forces and stresses, and our own optimiser moves the atoms and the cell, with the stress corrected for the finite cutoff. In our tests, runs on one structure settled in states up to 0.17 eV per atom apart, and volumes were up to 8% too small."}, "values": {"volume_Å3_per_atom": 10.79, "density_g_per_cm3": 8.74, "formation_energy_eV_per_atom": -0.214, "band_gap_eV": 0.0, "magnetic_order": "none"}, "structure": {"cell": {"a": 3.483, "c": 7.115}, "sites": [["V", "2a", 0, 0, 0], ["Ni", "2b", 0, 0, 0.5], ["Ni", "4d", 0, 0.5, 0.25]], "relaxed_in": "MS2", "starting_structure": "a measured one from the Crystallography Open Database", "before_relaxation": {"space_group": "I4/mmm", "cell": {"a": 3.54, "c": 7.22}, "sites": [["V", "2a", 0, 0, 0], ["Ni", "2b", 0, 0, 0.5], ["Ni", "4d", 0, 0.5, 0.25]]}}, "measured": ["Measured at an unlisted temperature: a = 3.540 Å and c = 7.220 Å (High Temp. Alloys: Theory Des., Conf. Proc., page 115, 1984; COD 1537762). The relaxed volume is 4.6% smaller."], "notes_on_the_results": {"notes": ["Relaxed VNi₃: space group I4/mmm, 4 atoms in the primitive cell, 10.79 Å³ per atom, 8.74 g/cm³", "Neighbours: V has 12 Ni (4 at 2.46 and 8 at 2.49 Å) [cuboctahedron]. Ni1 has 4 V at 2.46 Å and 8 Ni at 2.49 Å [cuboctahedron]. Ni2 has 8 Ni (4 at 2.46 and 4 at 2.49 Å) and 4 V at 2.49 Å [cuboctahedron]. The shortest V–V distance is 3.48 Å.", "Formation energy: −0.214 eV per atom, from bcc V (space group Im-3m) and ferromagnetic fcc Ni (space group Fm-3m).", "Magnetism: no moments. No lower state came from starting with parallel or opposed spins.", "Band gap (MS2): none, so it is a metal. The density of states at the Fermi level, averaged over about 0.1 eV, is 0.60 per eV per atom."]}, "run_times": {"this_calculation": ["VASP, MS2 single point, 7 runs (light settings): from 93 s (4 atoms, 600 k-points) to 27 min (8 atoms, 300 k-points, spin-polarised) on 4 vCPUs, summing to 57 min.", "VASP, MS2 single point (8 atoms, 300 k-points, spin-polarised, light settings): 15 min on 16 vCPUs (AMD EPYC).", "The learned potential PET-OMat, finite-difference Hessian to precondition DFT's relaxation, 2 runs (4 atoms): 7 to 8 s each on 4 vCPUs.", "VASP, MS2 relaxation (4 atoms, 432 k-points, 3 steps): 5.5 min on 4 vCPUs (AMD EPYC).", "VASP, MS2 relaxation (4 atoms, 15×15×15 k-mesh, 3 steps): 10 min on 16 vCPUs (AMD EPYC).", "VASP, MS2 single point with band energies (4 atoms, 1,024 k-points, bands at 307 k-points): 12 min on 4 vCPUs (AMD EPYC).", "Together these used 12 vCPU-hours."]}}